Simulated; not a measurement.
{"formula": "Ti4Mn2Ga5", "space_group": "P2/m", "property": "relaxed structure and formation energy", "method": {"name": "r²SCAN", "program": "dft", "known_error": "On magnetic metals in our tests, it missed measured formation enthalpies by 0.08 eV per atom and volumes by 2% on average. Its competing phases and elements may have used any of our builds. Put on one zero, their energies agreed within 0.13 meV per atom in nine of ten, but about one magnetic run in fifty ended in another state."}, "notes": ["A learned potential took the relaxation's first steps, and DFT finished it. No distortion of lower symmetry was looked for, except any that an order of spins or orbitals brings, so the crystal may be unstable against one.", "The hull is built from a list of measured and predicted phases of these elements, in the same method. Most of those were relaxed by a learned potential and then loosely by DFT, which in a few left the potential's cell as it was.", "In our tests the cohesive energies of 22 transition metals missed by 0.4 eV per atom on average, and a compound carries its elements' errors in proportion.", "The states at the Fermi level are averaged over about 0.1 eV.", "A label such as Ti1 counts that element's sites, in the structure's order.", "The formation energy is relative to ω-Ti (lower in r²SCAN than its usual form), antiferromagnetic δ-Mn (lower in r²SCAN than its usual form) and α-Ga.", "Our list of phases has no other structure of this formula, so none was compared.", "r²SCAN can give a metal moments that are too large, or that the real one lacks, and can choose the wrong order."], "caution": "Some of these results are doubtful; see the notes after them.", "structure": {"cell": {"a": 6.831, "b": 2.824, "c": 8.924, "beta": 95.25}, "sites": [["Ti", "2m", 0.2046, 0, 0.5585], ["Ti", "2m", 0.3388, 0, 0.1091], ["Mn", "2n", 0.4455, 0.5, 0.3699], ["Ga", "1b", 0, 0.5, 0], ["Ga", "2n", 0.0769, 0.5, 0.2959], ["Ga", "2n", 0.31, 0.5, 0.8342]], "relaxed_in": "r²SCAN", "before_relaxation": {"source": "a calculated one from the Alexandria database", "space_group": "P2/m", "cell": {"a": 6.776, "b": 3.028, "c": 8.352, "beta": 94.78}, "sites": [["Ti", "2m", 0.282, 0, 0.5617], ["Ti", "2m", 0.319, 0, 0.147], ["Mn", "2n", 0.4234, 0.5, 0.3607], ["Ga", "1b", 0, 0.5, 0], ["Ga", "2n", 0.0451, 0.5, 0.329], ["Ga", "2n", 0.3388, 0.5, 0.8573]]}}, "values": {"formation_energy_eV_per_atom": -0.325, "energy_above_hull_meV_per_atom": 120, "cohesive_energy_eV_per_atom": 3.91, "band_gap_eV": 0.0, "states_at_fermi_level_per_eV_per_atom": 0.53, "unenhanced_sommerfeld_coefficient_mJ_per_K2_per_mol_of_atoms": 1.24, "density_g_per_cm3": 6.3, "volume_Å3_per_atom": 15.58, "magnetic_order": "antiferromagnetic", "kind_of_order_is_decided_in_this_method": true, "net_moment_μB_per_formula_unit": 0.0, "dimensions_of_bonding": 3, "is_polar": false, "nearest_neighbours_Å": {"Mn–Mn": 2.37, "Mn–Ga": 2.54, "Ga–Ga": 2.64, "Ti–Mn": 2.76}, "neighbours": {"Ti1": "4 Mn (2 at 2.80 and 2 at 2.84 Å), 6 Ga (2 at 2.80, 2 at 2.81 and 2 at 2.87 Å) and 3 Ti (2 at 2.82 and 1 at 2.89 Å)", "Ti2": "2 Mn at 2.76 Å, 8 Ga at 2.79 to 2.92 Å and 3 Ti (2 at 2.82 and 1 at 3.07 Å)", "Mn": "3 Mn (1 at 2.37 and 2 at 2.82 Å), 2 Ga at 2.54 and 2.58 Å and 6 Ti (2 at 2.76, 2 at 2.80 and 2 at 2.84 Å)", "Ga1": "6 Ga (2 at 2.64, 2 at 2.69 and 2 at 2.82 Å) and 4 Ti at 2.81 Å", "Ga2": "1 Mn at 2.54 Å, 4 Ga (1 at 2.64, 1 at 2.79 and 2 at 2.82 Å) and 6 Ti (2 at 2.80, 2 at 2.81 and 2 at 2.92 Å)", "Ga3": "1 Mn at 2.58 Å, 4 Ga (1 at 2.69, 1 at 2.79 and 2 at 2.82 Å) and 6 Ti (2 at 2.79, 2 at 2.82 and 2 at 2.87 Å)"}, "lowest_mixture_of_other_formulas": [{"formula": "TiMnGa2", "space_group": "P4/mmm", "share_of_atoms": 0.545, "formation_energy_eV_per_atom": -0.404, "structure_is_from": "Alexandria"}, {"formula": "Ti4MnGa3", "space_group": "I4/mcm", "share_of_atoms": 0.364, "formation_energy_eV_per_atom": -0.485, "structure_is_from": "our own calculations"}, {"formula": "TiGa", "space_group": "P4/mmm", "share_of_atoms": 0.091, "formation_energy_eV_per_atom": -0.527, "structure_is_from": "the Materials Project"}], "energy_above_that_mixture_meV_per_atom": 120}, "notes_on_the_results": {"notes": ["The crystal's relaxation moved far from the starting structure.", "Against the structure on which the magnetic orders were first compared, the lowest one's relaxation strains the crystal by up to 1.1% and shifts atoms by up to 0.08 Å."]}, "run_times": {"relaxation_and_ground_state": ["The learned potential PET-OMat, first guess at the structure, which DFT may not use (11 atoms): 9 s on 4 vCPUs (AMD EPYC).", "r²SCAN single point (11 atoms, 60 k-points, spin-polarised): 45 s on 4 vCPUs (Intel Xeon).", "r²SCAN single point (11 atoms, 180 k-points, spin-polarised, light settings): 23 s on 16 vCPUs (Intel Xeon).", "r²SCAN relaxation, 5 runs (spin-polarised): from 16 s (11 atoms, 216 k-points, 4 steps) to 3.4 min (22 atoms, 120 k-points, 12 steps) on 16 vCPUs, summing to 6.0 min.", "r²SCAN single point, 25 runs (spin-polarised): from 7 s (11 atoms, 200 k-points, light settings) to 83 s (44 atoms, 48 k-points, light settings) on 16 vCPUs, summing to 10 min.", "r²SCAN single point with band energies (22 atoms, 320 k-points, bands at 164 k-points, spin-polarised): 68 s on 16 vCPUs (AMD EPYC).", "Together these used 4.8 vCPU-hours."]}}